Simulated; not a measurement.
{"formula": "NaMgF3", "space_group": "Pnma", "property": "relaxed structure and ground state", "method": {"name": "rev-vdW-DF2", "program": "VASP 6.6.1", "in_general": "The crystal is relaxed with density functional theory in VASP, a plane-wave PAW code, using rev-vdW-DF2, a nonlocal van der Waals functional, with spin. DFT starts from a learned potential's guess (PET-MAD or PET-OMat) where that lies near the starting structure, and from the starting structure too where the guess goes far. A few collinear magnetic orders are tried wherever a moment survives, and the relaxation keeps the starting symmetry unless such an order lowers it. All this is at 0 K, for perfectly ordered crystals, without zero-point energy, spin–orbit coupling or a Hubbard U. VASP gives the energies, forces and stresses, and our own optimiser moves the atoms and the cell, with the stress corrected for the finite cutoff."}, "values": {"volume_Å3_per_atom": 11.44, "density_g_per_cm3": 3.03, "formation_energy_eV_per_atom": -3.369, "band_gap_eV": 6.91, "least_direct_gap_eV": 6.91, "magnetic_order": "none"}, "structure": {"cell": {"a": 5.533, "b": 7.699, "c": 5.373}, "sites": [["Na", "4c", 0.0504, 0.25, 0.4867], ["Mg", "4a", 0, 0, 0], ["F", "4c", 0.4687, 0.25, 0.5952], ["F", "8d", 0.2044, 0.5499, 0.7014]], "relaxed_in": "rev-vdW-DF2", "starting_structure": "a measured one from the Crystallography Open Database", "before_relaxation": {"space_group": "Pnma", "cell": {"a": 5.489, "b": 7.669, "c": 5.362}, "sites": [["Na", "4c", 0.044, 0.25, 0.4906], ["Mg", "4a", 0, 0, 0], ["F", "4c", 0.4727, 0.25, 0.5863], ["F", "8d", 0.2041, 0.547, 0.703]]}}, "measured": ["Measured at 300 K: a = 5.489 Å, b = 7.669 Å and c = 5.362 Å (Mitchell et al., Physics and Chemistry of Minerals, 2007; COD 9010943). The relaxed volume is 1.4% larger. In the measured cell, the relaxed fractional coordinates put every atom within 0.06 Å of its measured place."], "notes_on_the_results": {"notes": ["Relaxed NaMgF₃: space group Pnma, 20 atoms in the primitive cell, 11.44 Å³ per atom, 3.03 g/cm³", "Neighbours: Na has 8 F at 2.29 to 2.72 Å [1 more F at 3.16 Å]. Mg has 6 F at 2.00 Å [MgF₆ octahedron]. F1 has 2 Mg at 2.00 Å (149° apart) and 2 Na at 2.29 and 2.39 Å. F2 has 2 Mg at 2.00 Å (149° apart) and 3 Na (1 at 2.32, 1 at 2.56 and 1 at 2.72 Å). The shortest Na–Mg distance is 3.15 Å, Na–Na 3.76 Å and Mg–Mg 3.85 Å.", "Formation energy: −3.369 eV per atom, from bcc Na (space group Im-3m), hcp Mg (space group P6_3/mmc) and F₂ molecules.", "Magnetism: no moments survive from a start with parallel spins.", "Band gap (rev-vdW-DF2): 6.91 eV, direct, at Γ. The valence bands are as high at a point near k = (0.03, 0.29, 0.03), to within 0.01 eV. Here k is in the reciprocal axes of the conventional cell."]}, "run_times": {"this_calculation": ["The learned potential PET-MAD, first guess at the structure, which DFT may not use (20 atoms): 10 s on 4 vCPUs (AMD EPYC).", "VASP, rev-vdW-DF2 single point, 2 runs (20 atoms): 39 s (24 k-points, spin-polarised, light settings) and 64 s (96 k-points) on 32 vCPUs.", "The learned potential PET-OMat, finite-difference Hessian to precondition DFT's relaxation (20 atoms): 13 s on 4 vCPUs (AMD EPYC).", "VASP, rev-vdW-DF2 relaxation (20 atoms, 24 k-points, 3 steps): 2.6 min on 32 vCPUs (Intel Xeon).", "VASP, rev-vdW-DF2 single point with band energies (20 atoms, 36 k-points, bands at 84 k-points): 2.0 min on 32 vCPUs (AMD EPYC).", "Together these used 3.4 vCPU-hours."]}}